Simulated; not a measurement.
{"formula": "Mg4Au2Ga3", "space_group": "P-1", "property": "optical response and colour of a metal", "method": {"name": "r²SCAN", "program": "dft", "known_error": "In our tests on 21 metals, its reflectance near 633 nm missed the measured one by 4 percentage points in the median, but by 19 to 28 in copper, TiN and AuAl₂, and in an earlier test by 38 in VN."}, "notes": ["The spectrum is that of independent particles, without local fields or spin–orbit coupling. The free electrons' damping isn't calculated, but taken as 0.1 eV. The transitions between bands are smeared by 0.1 eV, and their lifetimes, which would smooth peaks and dips, are left out.", "A reflectance is a flat surface's at normal incidence, and the colour is that of its mirror reflection in daylight. They and ε are means over polarisations. The film is free-standing and has that mean ε, and the sunlight is AM1.5G. The sphere is far smaller than the wavelength, and a value for a range is a mean over photon energy.", "r²SCAN puts the filled d bands of Au too high, so any transitions from them begin too low, in a true metal by some tenths of an eV.", "The lowest plasmon is taken as the first energy at which ε₁ rises through zero with an ε₂ under 2, or under 5 if that zero is sharp. The strongest peak of energy loss can lie far higher. Over 8 eV ε₁ often grazes zero, so the plasmon can be many eV wide, and another zero could have counted. Its energy hasn't been tested against measurement."], "values": {"unscreened_plasma_energy_of_free_electrons_eV": 5.73, "least_unscreened_plasma_energy_over_polarisations_eV": 5.02, "polarisation_of_plasmon_and_onset": "in the direction in which the crystal conducts best", "lowest_plasmon_eV": 12.39, "interband_onset_eV": null, "reflectance_percent": {"450 nm": 73, "550 nm": 73, "633 nm": 72, "650 nm": 72}, "permittivity_at_633_nm": {"ε1": -16, "ε2": 25}, "interband_ε2": {"0.5 eV": 104, "0.75 eV": 70, "1 eV": 57, "1.25 eV": 45, "1.5 eV": 34, "2 eV": 24, "3 eV": 11, "5 eV": 2.7}, "plasmonic_quality_−ε1/ε2_at_633_nm": 0.65, "colour_CIELAB": {"L*": 88, "a*": -1, "b*": 0, "C*": 1}, "sunlight_absorbed_by_an_opaque_piece_percent": 25, "daylight_through_a_10_nm_film_percent": 16, "width_of_hyperbolic_range_eV": 0.0, "absorption_of_a_small_sphere_in_water_um2_per_um3": {"400 to 700 nm": 11, "700 to 1350 nm": 2.8}, "mean_interband_ε2_from_800_to_2500_nm": 59}, "structure": {"cell": {"a": 4.457, "b": 5.458, "c": 7.469, "alpha": 106.77, "beta": 100.15, "gamma": 93.13}, "sites": [["Mg", "2i", 0.2228, 0.2216, 0.4207], ["Mg", "2i", 0.3947, 0.6501, 0.8534], ["Au", "2i", 0.336, 0.1062, 0.7635], ["Ga", "1a", 0, 0, 0], ["Ga", "2i", 0.1807, 0.6691, 0.3023]], "relaxed_in": "r²SCAN", "starting_structure": "a calculated one from the Alexandria database"}, "ground_state": {"method": "r²SCAN", "program": "dft", "energy_above_hull_meV_per_atom": 82, "magnetic_order": "none"}, "notes_on_the_results": {"notes": ["The free electrons' plasma energy is 5.73 eV (6.3 at 23° from a, 5.8 at 37° from c and 5.0 at 26° from b). The plasmon is given for light polarised in the direction in which the crystal conducts best. With the transitions between bands, the lowest plasmon lies at 12.39 eV, where that polarisation's ε₁ rises through zero and ε₂, with the free electrons' part, is 0.68.", "For light polarised in the direction in which the crystal conducts best, the ε₂ of the transitions between bands is already over 1 at 0.3 eV, the lowest energy that is looked at, so no onset is given. A clear window, in which it stays under 1 just above the plasmon, is looked for only where the plasmon lies under 5 eV.", "At 633 nm, depending on the polarisation, the reflectance runs from 66 to 76%, a contrast of 10 points.", "The absorption of a small sphere of it in water has no strong, clear peak between 0.5 and 5 eV, but rises to 166 μm² per μm³ by 5 eV. The sphere's plasmon needs ε₁ near −3.5 and a small ε₂."]}, "run_times": {"this_property": ["r²SCAN single point with independent-particle optics (9 atoms, 420 k-points, 210-point k-mesh for the optics, 110 bands, k·p interpolation between the k-points): 62 s on 16 vCPUs (AMD EPYC)."]}}